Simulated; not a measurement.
{"formula": "CaSiO3", "space_group": "C2/m", "property": "band gap", "method": {"name": "HSE06, without phonons or spin–orbit coupling, but for the values that name the coupling", "program": "dft"}, "notes": ["Coordinates of k are in the reciprocal axes of the conventional cell."], "caution": "The crystal's structure or ground state is in some doubt; see the notes after the results.", "values": {"band_gap_eV": 6.66, "gap_type": "indirect", "valence_top_at": "zone-boundary point k = (1, 0, 0)", "conduction_bottom_at": "Γ", "least_direct_gap_eV": 6.69, "least_direct_gap_at": "Γ", "band_gap_with_spin_orbit_eV": 6.66}, "structure": {"cell": {"a": 10.555, "b": 8.071, "c": 8.883, "beta": 106.05}, "sites": [["Ca", "4g", 0, 0.2379, 0], ["Ca", "4i", 0.1684, 0, 0.3292], ["Ca", "4i", 0.4639, 0, 0.6546], ["Si", "4i", 0.2645, 0, 0.9749], ["Si", "8j", 0.1289, 0.181, 0.6888], ["O", "4i", 0.1447, 0, 0.0526], ["O", "4i", 0.1379, 0, 0.5984], ["O", "4i", 0.4105, 0, 0.0892], ["O", "8j", 0.0062, 0.1985, 0.2626], ["O", "8j", 0.1466, 0.3355, 0.5854], ["O", "8j", 0.2456, 0.3398, 0.1488]], "relaxed_in": "r²SCAN", "starting_structure": "a calculated one from the Open Quantum Materials Database"}, "ground_state": {"method": "r²SCAN", "program": "dft", "energy_above_hull_meV_per_atom": 32, "band_gap_eV": 5.63, "magnetic_order": "none"}, "notes_on_the_results": {"notes": ["Spin–orbit coupling doesn't change the gap in r²SCAN on this structure, and so is taken not to change HSE06's.", "The remaining notes are on the crystal's structure and ground state.", "The crystal lies 32 meV per atom above another structure of this formula, a measured one (COD 9005777) in space group P-1."], "on_the_method": {"known_error": "In our tests on 19 crystals other than halides to which it gave over 6 eV, HSE06 missed the measured gap, mostly an edge of absorption, by 0.65 eV on average, and was usually too narrow."}}, "run_times": {"this_property": ["HSE06 single point with band energies (30 atoms, 18 k-points, bands at 5 k-points): 24 s on 16 vCPUs (AMD EPYC).", "r²SCAN+SOC single point with band energies (30 atoms, 30 k-points, with a search for the band edges over many further k-points): 29 s on 16 vCPUs (AMD EPYC).", "Together these used 14 vCPU-minutes.", "Of these, the runs added for a study of the band edges with spin–orbit coupling (methods run: r²SCAN+SOC) used 7.7 vCPU-minutes.", "A calculation may also rest on runs that weren't added for it."]}}